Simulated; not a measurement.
{"material": "amorphous Hf₆₀Ba₂₁La₁₉ oxide", "family": "optical oxide films and glasses", "design": {"base": "Hf", "second": "Ba", "second_percent": 21, "third": "La", "third_percent": 19, "fourth": null, "fourth_percent": 0}, "nominal_atomic_percent": {"Ba": 7.79, "Hf": 22.26, "La": 7.05, "O": 62.89}, "method": "One cell of this glass, which learned potentials quenched from the melt and DFT then relaxed. One cell's values scatter about the glass's. Springs kept the hot anions from pairing. So fast a quench leaves more disorder than a real glass has, and the composition may really crystallise or unmix. VASP then calculated the cells in r²SCAN+rVV10 at one k-point, without spin. A cell counts as relaxed if no force is over 0.15 eV/Å. A learned potential proposes how the ions follow a strain or a field, and directions in which it slides are pinned. That can leave one cell's modulus a fifth too high. The moduli are Voigt's averages, an upper bound. Neighbours are counted within 1.32 times the cation's usual distance to its three nearest anions, and their means are over the cations. The mean bond length averages each kind of bond's median. The formation energy is from the elements' crystals and molecules, whose runs had their own cutoff and k-meshes, with no correction. The electrons' responses are plain r²SCAN's. The spectrum is of independent electrons on a finer mesh, with the empty bands raised by HSE06's shift. Tauc's line is fitted where α is 30,000 to 200,000 per cm, and no gap is given where it ends well below the cells' lowest transitions. The index is at 633 nm, from ε∞ in a finite field, with that spectrum's dispersion.", "check_against_measurements": {"summary": "Against measurements on dense films and bulk glasses of oxides and oxynitrides, this method's mean error, and its root-mean-square error in a change, were: density 1% low and 5% (45 cases); Young's modulus 18% low and 21% (29 cases); index 1% high and 3% (34 cases); dielectric constant κ 3% low and 37% (76 cases); Tauc gap 13% low and 23% (31 cases, and 1 with no value). Over amorphous materials of all sorts, they were 1% high and 2% for 50 bond lengths, and 1% high and 13% for 53 coordination numbers. No formation energy or thermal conductivity was compared.", "properties": {"density": {"bar": "met", "least_change_taken_as_resolved": "12%"}, "Young's modulus": {"bar": "missed, with an error in a change of 21% (23% among films), against a bar of 11% and 64% for predicting no change", "least_change_taken_as_resolved": "26%"}, "refractive index": {"bar": "missed, with an error in a change of 4.1% among films, against a bar of 3.5% and 19% for predicting no change", "least_change_taken_as_resolved": "7%"}, "dielectric constant κ": {"bar": "missed, with an error in a change of 37% (45% among films), against a bar of 15% and 90% for predicting no change", "least_change_taken_as_resolved": "57%"}, "Tauc gap": {"bar": "missed, with an error in a change of 23%, against a bar of 9% and 39% for predicting no change", "least_change_taken_as_resolved": "26%"}, "mean bond length": {"bar": "missed, with an error in a change of 2.7% among films, against a bar of 2% and 22% for predicting no change", "least_change_taken_as_resolved": "4%"}, "mean coordination number": {"bar": "missed, with an error in a change of 13% (15% among films), against a bar of 10% and 69% for predicting no change", "least_change_taken_as_resolved": "17%"}}}, "atoms_in_the_cell": {"Ba": 8, "Hf": 22, "La": 8, "O": 64}, "density_g_per_cm3": 7.63, "youngs_modulus_gpa": 93.668, "mean_coordination": 6.526, "mean_bond_length_angstrom": 2.352, "formation_energy_ev_per_atom": -3.662, "bulk_modulus_gpa": 82.245, "shear_modulus_gpa": 35.746, "failures": [], "structure_from_the_learned_potential": {"cubic_cell_side_angstrom": 11.632, "positions_angstrom": {"Ba": [[9.465, 7.757, 2.963], [10.302, 0.866, 6.118], [1.481, 6.577, 9.332], [6.877, 10.26, 4.714], [10.388, 3.806, 0.705], [1.105, 6.37, 2.028], [1.615, 2.196, 1.848], [2.972, 9.501, 1.353]], "Hf": [[10.537, 4.297, 4.552], [0.54, 0.331, 10.537], [11.342, 8.932, 11.622], [9.167, 0.46, 1.142], [7.839, 2.474, 3.224], [4.553, 5.618, 7.361], [3.083, 0.395, 4.486], [4.638, 3.205, 3.344], [6.425, 5.523, 9.945], [11.555, 10.705, 2.662], [2.02, 2.87, 6.442], [9.461, 6.419, 10.41], [8.212, 3.809, 7.72], [11.528, 3.162, 9.176], [1.762, 11.392, 7.371], [7.097, 8.505, 8.414], [9.471, 6.725, 6.575], [3.762, 4.972, 0.735], [6.932, 5.351, 4.993], [7.07, 5.417, 1.637], [4.325, 7.046, 3.591], [10.474, 9.473, 8.268]], "La": [[5.371, 2.056, 6.645], [3.277, 2.694, 9.761], [5.575, 1.225, 0.679], [3.992, 8.813, 6.336], [8.109, 0.795, 9.426], [7.15, 9.288, 0.269], [4.511, 10.812, 9.63], [0.637, 8.54, 5.324]], "O": [[11.187, 7.681, 7.276], [7.938, 7.069, 5.228], [9.28, 11.045, 8.126], [7.694, 0.507, 2.943], [5.9, 6.878, 8.384], [10.808, 0.884, 2.3], [1.419, 8.129, 11.353], [8.906, 4.75, 5.967], [0.247, 3.568, 5.784], [0.7, 2.454, 10.872], [5.397, 1.259, 9.782], [6.298, 3.081, 4.598], [0.086, 10.16, 9.757], [9.818, 2.705, 8.294], [11.525, 4.254, 2.867], [3.301, 2.461, 4.806], [7.277, 3.81, 9.47], [6.429, 4.546, 6.836], [8.27, 4.817, 3.229], [6.165, 3.196, 1.972], [4.882, 0.119, 5.315], [3.71, 6.88, 1.682], [3.102, 6.939, 7.402], [2.946, 10.011, 8.155], [4.965, 8.859, 3.803], [10.106, 0.878, 10.992], [7.232, 7.348, 1.802], [8.271, 5.24, 11.611], [2.44, 10.353, 5.571], [0.116, 10.295, 6.938], [0.515, 1.087, 8.521], [7.526, 0.06, 0.026], [6.864, 9.983, 9.699], [3.948, 2.967, 0.279], [5.956, 9.554, 7.183], [3.166, 4.316, 2.568], [8.838, 5.856, 8.355], [2.144, 5.105, 11.396], [10.733, 6.411, 4.898], [10.871, 4.937, 9.959], [5.084, 10.377, 0.274], [0.244, 8.747, 2.159], [8.763, 8.518, 7.354], [10.689, 9.991, 4.318], [5.641, 5.382, 3.269], [9.557, 10.034, 1.292], [0.548, 10.806, 0.595], [1.413, 1.025, 5.692], [9.436, 2.596, 4.39], [2.517, 7.425, 4.309], [10.435, 7.005, 0.492], [2.578, 0.401, 10.555], [4.122, 1.327, 2.705], [10.112, 8.286, 9.951], [7.525, 7.368, 10.276], [8.557, 2.413, 1.361], [4.582, 4.854, 9.327], [1.813, 11.32, 3.04], [7.545, 1.91, 7.276], [3.138, 1.387, 7.601], [5.154, 6.441, 5.507], [3.727, 3.917, 6.779], [5.63, 5.507, 0.141], [1.515, 3.783, 8.281]]}}, "structure_relaxed_by_dft": {"cubic_cell_side_angstrom": 11.594, "positions_angstrom": {"Ba": [[9.406, 7.751, 2.959], [10.263, 0.852, 6.085], [1.437, 6.548, 9.273], [6.946, 10.219, 4.785], [10.371, 3.788, 0.682], [1.109, 6.362, 2.026], [1.609, 2.212, 1.848], [2.945, 9.5, 1.303]], "Hf": [[10.491, 4.301, 4.519], [0.567, 0.326, 10.511], [11.274, 8.911, 11.588], [9.156, 0.48, 1.133], [7.821, 2.464, 3.226], [4.531, 5.591, 7.352], [3.098, 0.403, 4.462], [4.631, 3.219, 3.335], [6.42, 5.485, 9.916], [11.516, 10.678, 2.671], [2.006, 2.855, 6.418], [9.423, 6.396, 10.386], [8.182, 3.785, 7.688], [11.48, 3.122, 9.153], [1.758, 11.327, 7.326], [7.093, 8.454, 8.411], [9.423, 6.706, 6.555], [3.737, 4.971, 0.695], [6.897, 5.316, 4.982], [7.051, 5.373, 1.628], [4.338, 7.036, 3.557], [10.432, 9.443, 8.242]], "La": [[5.346, 2.027, 6.656], [3.265, 2.697, 9.699], [5.534, 1.214, 0.673], [3.995, 8.76, 6.3], [8.072, 0.817, 9.384], [7.138, 9.271, 0.285], [4.537, 10.777, 9.54], [0.631, 8.474, 5.298]], "O": [[11.136, 7.629, 7.286], [7.883, 7.055, 5.217], [9.241, 11.011, 8.081], [7.702, 0.494, 2.956], [5.865, 6.853, 8.368], [10.792, 0.907, 2.298], [1.391, 8.1, 11.314], [8.876, 4.74, 5.952], [0.255, 3.582, 5.741], [0.733, 2.439, 10.839], [5.4, 1.272, 9.63], [6.29, 3.098, 4.593], [0.056, 10.127, 9.742], [9.786, 2.682, 8.241], [11.484, 4.251, 2.841], [3.316, 2.476, 4.804], [7.254, 3.749, 9.443], [6.398, 4.531, 6.836], [8.261, 4.799, 3.231], [6.161, 3.191, 1.967], [4.891, 0.119, 5.307], [3.71, 6.874, 1.65], [3.057, 6.888, 7.343], [2.92, 9.941, 8.141], [4.999, 8.837, 3.838], [10.09, 0.924, 10.953], [7.183, 7.311, 1.813], [8.228, 5.2, 11.55], [2.446, 10.314, 5.546], [0.112, 10.237, 6.909], [0.523, 1.073, 8.492], [7.501, 0.097, 0.036], [6.884, 9.959, 9.672], [3.948, 2.968, 0.266], [5.918, 9.525, 7.224], [3.159, 4.319, 2.543], [8.746, 5.855, 8.34], [2.092, 5.081, 11.351], [10.686, 6.412, 4.872], [10.809, 4.914, 9.897], [5.079, 10.355, 0.257], [0.241, 8.725, 2.18], [8.727, 8.511, 7.296], [10.617, 9.963, 4.318], [5.615, 5.353, 3.253], [9.534, 10.006, 1.269], [0.54, 10.78, 0.61], [1.408, 1.022, 5.657], [9.419, 2.588, 4.385], [2.531, 7.416, 4.277], [10.383, 6.977, 0.509], [2.605, 0.377, 10.545], [4.114, 1.324, 2.701], [10.039, 8.271, 9.932], [7.486, 7.348, 10.263], [8.535, 2.421, 1.362], [4.548, 4.851, 9.337], [1.815, 11.288, 3.031], [7.539, 1.894, 7.207], [3.115, 1.34, 7.573], [5.111, 6.392, 5.483], [3.723, 3.854, 6.858], [5.618, 5.492, 0.147], [1.48, 3.766, 8.244]]}}, "run_times": ["melt and quench on the learned potential PET-MAD-S 1.6 (with VASP's single points, to correct its pressure), 6 runs (97 to 102 atoms): 7,905 to 15,124 s each on 4 vCPUs (AMD EPYC).", "r²SCAN+rVV10 relaxation in VASP, 6 runs (97 to 102 atoms): 561 to 1,991 s each on 16 vCPUs (AMD EPYC, Intel Xeon).", "r²SCAN response to a field in VASP, 4 runs (97 to 102 atoms): 2,938 to 3,536 s each on 16 vCPUs (AMD EPYC, Intel Xeon).", "r²SCAN+rVV10 force constants in VASP, 4 runs (97 to 102 atoms): 623 to 1,901 s each on 16 vCPUs (AMD EPYC, Intel Xeon).", "r²SCAN+rVV10 elastic constants in VASP, 6 runs (97 to 102 atoms): 1,389 to 4,612 s each on 16 vCPUs (AMD EPYC, Intel Xeon).", "HSE06 levels in VASP, 4 runs (97 to 102 atoms): 349 to 463 s each on 16 vCPUs (AMD EPYC, Intel Xeon).", "r²SCAN optical spectrum in VASP, 4 runs (97 to 102 atoms): 898 to 2,096 s each on 16 vCPUs (AMD EPYC, Intel Xeon)."]}